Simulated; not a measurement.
{"formula": "DyCuS2", "space_group": "Pnma", "property": "effective masses", "method": {"name": "r²SCAN without spin–orbit coupling or phonons, as the bare bands' conductivity masses, averaged over each edge's carriers at 300 K", "program": "Our DFT code and BoltzTraP2 26.3.1", "known_error": "We have no test with 4f electrons in the core, and in our tests against HSE06 with spin–orbit coupling, r²SCAN's mean masses were 8% off for the electrons of 12 semiconductors and 13% off for the holes of nine, which were mostly too light."}, "notes": ["A carrier's mass is the harmonic mean over directions.", "The distance to the next band is the least at one k-point, among the states within 0.1 eV of the edge.", "Real 4f levels, which are left out, can lie within the gap, and then take the place of a band edge.", "Coordinates of k are in the reciprocal axes of the conventional cell.", "The remaining notes are on the crystal's structure and ground state.", "Dy is calculated as trivalent, with its 4f electrons held in the core, so their moment and levels are left out. Its PAW file is pslibrary's, regenerated with an added f projector that was set by agreement with VASP.", "r²SCAN puts Cu's and Ag's filled d levels too high, so such a compound's gap is typically 0.6 to 1.1 eV too narrow, and can close."], "structure": {"cell": {"a": 13.418, "b": 3.94, "c": 6.237}, "sites": [["Dy", "4c", 0.1341, 0.25, 0.0013], ["Cu", "4c", 0.4567, 0.25, 0.1241], ["S", "4c", 0.2973, 0.25, 0.2564], ["S", "4c", 0.4608, 0.25, 0.7466]], "relaxed_in": "r²SCAN", "starting_structure": "a calculated one from the Materials Project"}, "values": {"electron_mass_mₑ": 0.82, "electron_masses_by_direction_mₑ": {"along b": 0.33, "along c": 2.9, "along a": 3.7}, "electron_density_of_states_mass_mₑ": 2.3, "effective_density_of_conduction_states_at_300_K_per_cm3": 8.5e+19, "conduction_bottom_at": "near k = (0, 0, 0.3)", "distance_to_the_next_conduction_band_eV": 0.0, "hole_mass_mₑ": 1.1, "hole_masses_by_direction_mₑ": {"along b": 0.67, "along c": 1.4, "along a": 2.2}, "hole_density_of_states_mass_mₑ": 1.1, "effective_density_of_valence_states_at_300_K_per_cm3": 3e+19, "valence_top_at": "Γ", "distance_to_the_next_valence_band_eV": 0.01}, "ground_state": {"method": "r²SCAN", "program": "our DFT code", "energy_above_hull_meV_per_atom": 0, "magnetic_order_without_4f_moments": "none"}, "notes_on_the_results": {"notes": ["The remaining notes are on the crystal's structure and ground state.", "The crystal's relaxation began in space group P2_12_12_1 with 16 atoms in the primitive cell, and ended within 0.03 Å of the higher symmetry of space group Pnma."]}, "run_times": {"this_property": ["Our DFT code, r²SCAN single point with band energies, 6 runs (16 atoms, 30 k-points): from 8 s (bands at 42 k-points) to 31 s (bands at 247 k-points) on 16 vCPUs (AMD EPYC), summing to 2.3 min.", "Our DFT code, r²SCAN single point with band energies (16 atoms, 30 k-points, bands at 1 k-point): 11 s on 4 vCPUs (AMD EPYC).", "BoltzTraP2, band interpolation and Boltzmann transport (16 atoms, 9 bands, 723 irreducible k-points): 19 s on 4 vCPUs (AMD EPYC).", "Together these used 39 vCPU-minutes."]}}